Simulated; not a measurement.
{"title": "On fluorinated α-Al₂O₃(0001), with 15.3 F per nm², one Al atom takes 2 HCOO in exchange for the surface's halide", "sort": "ligand exchange", "process": "A model of a step in thermal atomic layer etching. Materials and reagents are varied systematically, so this pair needn't be a known or workable etch.", "surface": "fluorinated α-Al₂O₃(0001), with 15.3 F per nm². The reacting atom is one of the top Al atoms, chosen for its bonds to F. It starts with 3 O and 3 F as neighbours, of which no F is terminal.", "notation": "Each energy is that of its equation's right side less the left, so it's negative where energy is released. What isn't in square brackets is a gas.", "series": [{"series": "On fluorides and fluorinated surfaces, a metal atom takes 2 HCOO in exchange for the surface's halide", "what_changes": "the surface", "here": "fluorinated α-Al₂O₃(0001), with 15.3 F per nm²"}, {"series": "On surfaces of Al₂O₃ that end in a halide, a metal atom takes 2 HCOO in exchange for the surface's halide", "what_changes": "the face or the site", "here": "fluorinated α-Al₂O₃(0001), with 15.3 F per nm²"}, {"series": "On fluorinated α-Al₂O₃(0001), with 15.3 F per nm², one Al atom takes 2 of an anionic ligand in exchange for the surface's halide", "what_changes": "the ligand", "here": "HCOO"}, {"series": "On fluorinated α-Al₂O₃(0001), with 15.3 F per nm², one Al atom takes one HCOO after another", "what_changes": "their number", "here": 2}], "method": {"slab": "The slab was cut from the bulk crystal, with 4 Al–O₃–Al layers, of which the lowest is held. Each outer Al and its three O were replaced by three F. Its back has the same ending, which is held too. For this record DFT relaxed all but the 28 held atoms of the slab's 126 (Al₄₂O₄₂F₄₂), in a periodic cell of 12.58 by 12.58 Å at 120° (1.37 nm²) that is 25 Å high.", "dft": "Plane-wave PAW DFT in our DFT code, with a cutoff of 570 eV (around which the plane waves fade out), the Γ point alone, Gaussian smearing of 0.02 eV and a dipole correction. Each gas is one molecule in a box, at the same cutoff. Structures were converged on r²SCAN+rVV10's own forces, to 0.03 eV/Å unless a doubt says otherwise, by our optimiser, in which a learned potential only chooses the next point. Each energy is then a single point with a search for lower electronic states, magnetic ones included. The values in HSE06-D3(BJ), rev-vdW-DF2, RPBE and ωB97M-V are such single points on r²SCAN+rVV10's structures, and not those methods' own minima or saddles. RPBE has no dispersion term, so can put a state that dispersion binds, as it does a large adsorbed molecule, far too high.", "search": "Each changed surface was searched with the potential PET-MAD-S 1.6, learned from r²SCAN without spin, with D3(BJ) added, in 144 to 480 relaxations from random starts, short hot dynamics, ligands placed anew and hops of anions. Only forms in which every ligand is whole and bonded to the reacting atom, and no other metal atom has moved by over 1.6 Å, were counted. Those counts include a deeper search, from new starts and with more moves of anions, for the surface with 2 HCOO on its Al atom and 2 F fewer and the surface without its Al atom and 3 F. The vacancy was also searched without the limit on moves, which gained 0.1 eV at most. Molecules' shapes and spins were searched with the learned potential OrbMol-v2. DFT relaxed the lowest one or few of each, and its own lowest is given. A lower form may exist."}, "known_errors": ["This sort missed our check against the temperatures at which chlorosilanes and TiCl₄ begin to etch fluoride powders, which tests only an order. Over 17 cases, the energy of an atom's whole removal from one flat face in r²SCAN+rVV10 put 28 of 38 like pairs (74%) in the measured order, where the mark was 75% and chance gives 50%. Those cases rest on seven slabs, and no other ligand or sort of surface was tested.", "A search with twice the effort and another seed led DFT to a form of one of the changed surfaces over 0.1 eV lower in 11 of 46 repeated cases (by up to 1.33 eV). Those repeats were made without any deeper search. On halides, slabs with 1.5 to 2.1 times the atoms changed 12 cases' energies by 0.076 eV on average (2.1% of their mean size), and by at most 0.22. VASP, on the same structures and where it found the same total moments, changed 26 cases' energies by 0.035 eV on average (1.3% of their mean size), and by at most 0.18. A finer k-mesh changed 24 cases' energies by 0.007 eV on average (0.2% of their mean size), and by at most 0.08.", "With two or more ligands on the atom, one search alone can miss a far lower form. ", "Molecules and crystals passed our check of the changes between like cases, against measured or tabulated enthalpies, which include the vibrations that these energies lack. r²SCAN+rVV10's mean errors, with their shares of the enthalpies' mean size, were 0.17 eV (5%) for 19 sublimations of halides, 0.10 eV (9%) for 13 gaseous dimers and adducts, 0.31 eV (33%) for 9 gas reactions that each exchange two to four F for Cl (half of it from InF₃ alone) and 0.33 eV (35%) for 4 reactions that form gaseous acetylacetonates. In the first two groups its values mostly lie above the enthalpies. On r²SCAN+rVV10's structures the four shares were 4, 8, 50 and 52% in HSE06-D3(BJ); 11, 10, 39 and 46% in rev-vdW-DF2; 43, 42, 41 and 53% in RPBE; 4, 5, 35 and 24% in ωB97M-V.", "Energies are electronic ones, extrapolated to no smearing, with no zero-point, thermal or entropy terms and no spin–orbit coupling. They hold for this slab and coverage, and the slab's size wasn't varied for this case.", "These are differences between minima. No barrier was calculated, nor any decomposition of the ligands, and each gas is the one written molecule, though some would condense or form larger ones."], "doubts": ["Its metal atoms are sixfold, under a closed layer of bridging F, so it's probably far less reactive than a rough fluorinated surface."], "values": [{"quantity": "energy to take up the last ligand from its acid", "definition": "[the surface with 1 HCOO on its Al atom and 1 F fewer] + HCOOH → [the surface with 2 HCOO on its Al atom and 2 F fewer] + HF", "eV": {"r²SCAN+rVV10": 0.69, "HSE06-D3(BJ)": 0.63, "rev-vdW-DF2": 0.69, "RPBE": 1.15, "ωB97M-V": 0.6}, "agreement": "The 4 methods with dispersion agree on the sign, and span 0.09 eV, or 13% of r²SCAN+rVV10's value. RPBE, without dispersion, has the same sign as r²SCAN+rVV10."}, {"quantity": "energy for the atom to leave with its ligands", "definition": "[the surface with 2 HCOO on its Al atom and 2 F fewer] → [the surface without its Al atom and 3 F] + AlF(HCOO)₂", "eV": {"r²SCAN+rVV10": 3.31, "HSE06-D3(BJ)": 3.22, "rev-vdW-DF2": 2.62, "RPBE": 0.46, "ωB97M-V": 3.32}, "agreement": "The 4 methods with dispersion agree on the sign, and span 0.70 eV, or 21% of r²SCAN+rVV10's value. RPBE, without dispersion, has the same sign as r²SCAN+rVV10."}, {"quantity": "energy for the atom to leave as its plain halide", "definition": "[the starting surface] → [the surface without its Al atom and 3 F] + AlF₃", "eV": {"r²SCAN+rVV10": 4.86, "HSE06-D3(BJ)": 4.6, "rev-vdW-DF2": 4.01, "RPBE": 2.45, "ωB97M-V": 4.67}, "agreement": "The 4 methods with dispersion agree on the sign, and span 0.85 eV, or 17% of r²SCAN+rVV10's value. RPBE, without dispersion, has the same sign as r²SCAN+rVV10."}, {"quantity": "energy of the whole removal from this site", "definition": "[the starting surface] + 2 HCOOH → [the surface without its Al atom and 3 F] + AlF(HCOO)₂ + 2 HF", "eV": {"r²SCAN+rVV10": 4.62, "HSE06-D3(BJ)": 4.39, "rev-vdW-DF2": 3.93, "RPBE": 2.56, "ωB97M-V": 4.45}, "agreement": "The 4 methods with dispersion agree on the sign, and span 0.69 eV, or 15% of r²SCAN+rVV10's value. RPBE, without dispersion, has the same sign as r²SCAN+rVV10."}], "states": {"about": "All of these are r²SCAN+rVV10's, unless a key names another method. An atom's number is its place in the cell, and a bonded neighbour is any atom within about 1.3 times the sum of the covalent radii. A slab's gap and edges are those of the whole thin slab at its k-points, surface states and underside included, so they aren't the material's own. Where a molecule has no bound empty level, its LUMO is a state of its box. The dipole is the whole cell's, and is positive where its positive end is on top. Numbers differ from state to state. Positions are those of the reacting atom, its ligands and their bonded neighbours, or of the atoms around a vacancy, with the vacuum along +z.", "each": [{"state": "the starting surface", "formula": "Al₄₂O₄₂F₄₂", "bonded_neighbours_Å": {"Al104": "F113 1.76, F116 1.76, F120 1.76, O79 1.92, O74 1.92, O73 1.92"}, "bonds_that_tie_it_to_the_surface_Å": {"Al104": [1.76, 1.76, 1.76, 1.92, 1.92, 1.92]}, "bader_charges_e": {"Al104": 2.62}, "gap_eV": {"r²SCAN+rVV10": 7.71, "HSE06-D3(BJ)": 8.7}, "band_edges_from_the_vacuum_eV": {"r²SCAN+rVV10": {"highest_filled": -9.32, "lowest_empty": -1.61}, "HSE06-D3(BJ)": {"highest_filled": -10.19, "lowest_empty": -1.5}}, "dipole_e_Å": -0.04, "positions_Å": "O73 1.11 0.96 10.24; O74 0.28 -1.44 10.24; O79 -1.39 0.48 10.24; Al104 0.00 0.00 11.48; F113 1.52 -0.31 12.31; F116 -1.03 -1.15 12.31; F120 -0.49 1.47 12.31"}, {"state": "the surface with 1 HCOO on its Al atom and 1 F fewer", "formula": "Al₄₂CHO₄₄F₄₁", "other_starts_relaxed_by_dft_lie_higher_by_eV": [0.0, 0.07], "bonded_neighbours_Å": {"Al104": "F119 1.76, F113 1.76, O128 1.82, O73 1.92, O79 1.93, O74 1.94"}, "bonds_that_tie_it_to_the_surface_Å": {"Al104": [1.76, 1.76, 1.92, 1.93, 1.94]}, "ligands'_bonds_to_metal_atoms_Å": ["HCOO: O128–Al96 1.90, O128–Al104 1.82"], "rise_from_its_starting_place_Å": 0.03, "bader_charges_e": {"Al104": 2.61, "O126": -1.18, "O128": -1.45, "sum over the ligands": -0.85}, "gap_eV": {"r²SCAN+rVV10": 5.87, "HSE06-D3(BJ)": 7.33}, "dipole_e_Å": -0.12}, {"state": "the surface with 2 HCOO on its Al atom and 2 F fewer", "formula": "Al₄₂C₂H₂O₄₆F₄₀", "other_starts_relaxed_by_dft_lie_higher_by_eV": [0.03, 0.11, 0.37], "bonded_neighbours_Å": {"Al104": "F118 1.77, O125 1.81, O129 1.83, O74 1.92, O79 1.93, O73 1.93"}, "bonds_that_tie_it_to_the_surface_Å": {"Al104": [1.77, 1.92, 1.93, 1.93]}, "ligands'_bonds_to_metal_atoms_Å": ["HCOO: O125–Al96 1.90, O125–Al104 1.81", "HCOO: O129–Al95 1.90, O129–Al104 1.83"], "rise_from_its_starting_place_Å": 0.04, "bader_charges_e": {"Al104": 2.61, "O125": -1.45, "O127": -1.18, "O129": -1.45, "O131": -1.19, "sum over the ligands": -1.71}, "gap_eV": {"r²SCAN+rVV10": 5.32, "HSE06-D3(BJ)": 6.8}, "band_edges_from_the_vacuum_eV": {"r²SCAN+rVV10": {"highest_filled": -7.69, "lowest_empty": -2.37}, "HSE06-D3(BJ)": {"highest_filled": -8.62, "lowest_empty": -1.82}}, "dipole_e_Å": -0.2, "positions_Å": "O73 1.12 0.96 10.27; O74 0.27 -1.44 10.29; O79 -1.39 0.49 10.24; Al95 2.72 0.52 11.16; Al96 -0.91 -2.60 11.21; Al104 -0.02 0.01 11.52; F118 -0.49 1.52 12.30; O125 -1.11 -1.14 12.40; C126 -1.60 -1.01 13.69; O127 -1.95 -1.93 14.35; H128 -1.64 0.04 13.98; O129 1.55 -0.31 12.41; C130 1.71 -0.43 13.75; O131 0.80 -0.38 14.52; H132 2.76 -0.59 14.03"}, {"state": "HCOOH", "formula": "CH₂O₂", "bonded_neighbours_Å": {"H1": "O2 0.97"}, "bader_charges_e": {"H1": 0.59, "O4": -1.21}}, {"state": "HF", "formula": "HF", "bonded_neighbours_Å": {"H1": "F2 0.92"}, "bader_charges_e": {"H1": 0.72, "F2": -0.72}}, {"state": "the surface without its Al atom and 3 F", "formula": "Al₄₁O₄₂F₃₉", "bonded_neighbours_Å": {"O74": "Al96 1.75, Al70 1.79, Al62 1.88", "O79": "Al92 1.75, Al69 1.79, Al62 1.88", "O73": "Al95 1.75, Al67 1.79, Al62 1.88", "Al96": "O74 1.75, O78 1.82, O83 1.86, F112 1.85, F118 1.86", "Al92": "O79 1.75, O76 1.82, O82 1.86, F106 1.85, F116 1.86", "Al95": "O73 1.75, O81 1.82, O88 1.86, F115 1.85, F111 1.86", "F116": "Al103 1.78, Al92 1.86", "F111": "Al99 1.78, Al95 1.86"}, "gap_eV": {"r²SCAN+rVV10": 6.72, "HSE06-D3(BJ)": 7.78}, "dipole_e_Å": 0.28, "positions_Å": "O73 7.45 11.89 10.23; O74 6.58 9.39 10.23; O79 4.84 11.39 10.23; Al92 4.46 12.93 10.98; Al95 8.96 11.46 10.98; Al96 5.44 8.29 10.98; F111 8.82 12.80 12.26; F116 3.37 12.13 12.26"}, {"state": "AlF(HCOO)₂", "formula": "AlC₂H₂O₄F", "bonded_neighbours_Å": {"Al1": "F2 1.64, O9 1.88, O3 1.88, O5 1.95, O7 1.95, C8 2.23, C4 2.23"}, "bader_charges_e": {"Al1": 2.58, "F2": -0.88, "O3": -1.33, "O5": -1.31, "O7": -1.31, "O9": -1.33}, "homo_lumo_gap_eV": {"r²SCAN+rVV10": 6.32, "HSE06-D3(BJ)": 7.7}, "positions_Å": "Al1 8.32 9.30 9.37; F2 8.91 10.21 10.60; O3 9.09 9.45 7.66; C4 8.19 10.31 7.38; O5 7.34 10.56 8.27; H6 8.17 10.79 6.40; O7 8.97 7.50 9.76; C8 7.76 7.19 9.88; O9 6.90 8.11 9.69; H10 7.44 6.18 10.14"}, {"state": "AlF₃", "formula": "AlF₃", "bonded_neighbours_Å": {"Al1": "F4 1.63, F3 1.63, F2 1.63"}, "bader_charges_e": {"Al1": 2.6, "F4": -0.87}}]}, "run_times": ["r²SCAN+rVV10 relaxation in our DFT code, with the learned potential PET-MAD choosing the steps, 10 runs (122 to 132 atoms): 31 to 125 s each on 16 vCPUs (AMD EPYC, Intel Xeon).", "r²SCAN+rVV10 single point in our DFT code, with a search for lower electronic states, 10 runs (122 to 132 atoms): 44 to 176 s each on 16 vCPUs (AMD EPYC, Intel Xeon).", "search for low forms with the learned potential PET-MAD and D3(BJ), 7 runs (122 to 132 atoms): 1,110 to 4,270 s each on 16 vCPUs (AMD EPYC, Intel Xeon).", "search for low forms with the learned potential PET-MAD and D3(BJ) (126 atoms): 1,660 s on 32 vCPUs (Intel Xeon).", "rev-vdW-DF2 single point in our DFT code, with a search for lower electronic states, 5 runs (122 to 132 atoms): 33 to 116 s each on 16 vCPUs (AMD EPYC, Intel Xeon).", "RPBE single point in our DFT code, with a search for lower electronic states, 5 runs (122 to 132 atoms): 27 to 49 s each on 16 vCPUs (AMD EPYC).", "HSE06-D3(BJ) single point in our DFT code, with a search for lower electronic states, 3 runs (122 to 126 atoms): 11 to 13 s each on one H200.", "ωB97M-V single point in our DFT code, with a search for lower electronic states, 3 runs (122 to 126 atoms): 25 to 26 s each on one H200.", "HSE06-D3(BJ) single point in our DFT code, with a search for lower electronic states, 2 runs (129 to 132 atoms): 269 to 462 s each on 16 vCPUs (Intel Xeon).", "ωB97M-V single point in our DFT code, with a search for lower electronic states, 2 runs (129 to 132 atoms): 783 to 2,222 s each on 16 vCPUs (AMD EPYC, Intel Xeon).", "search for a molecule's low forms with the learned potential OrbMol-v2, 4 runs (2 to 10 atoms): 11 to 23 s each on 8 vCPUs (AMD EPYC, Intel Xeon).", "r²SCAN+rVV10 relaxation of a molecule in our DFT code, with the learned potential OrbMol-v2 choosing the steps, 4 runs (2 to 10 atoms): 12 to 24 s each on 16 vCPUs (AMD EPYC).", "r²SCAN+rVV10 single point of a molecule in our DFT code, with a search for lower electronic states, 4 runs (2 to 10 atoms): 29 to 54 s each on 8 vCPUs (AMD EPYC, Intel Xeon).", "rev-vdW-DF2 single point of a molecule in our DFT code, with a search for lower electronic states, 4 runs (2 to 10 atoms): 18 to 31 s each on 8 vCPUs (AMD EPYC).", "RPBE single point of a molecule in our DFT code, with a search for lower electronic states, 4 runs (2 to 10 atoms): 9 to 16 s each on 8 vCPUs (AMD EPYC).", "HSE06-D3(BJ) single point of a molecule in our DFT code, with a search for lower electronic states, 3 runs (2 to 5 atoms): 19 to 28 s each on 8 vCPUs (AMD EPYC).", "ωB97M-V single point of a molecule in our DFT code, with a search for lower electronic states, 3 runs (2 to 5 atoms): 63 to 72 s each on 8 vCPUs (AMD EPYC).", "HSE06-D3(BJ) single point of a molecule in our DFT code, with a search for lower electronic states (10 atoms): 9 s on one H200.", "ωB97M-V single point of a molecule in our DFT code, with a search for lower electronic states (10 atoms): 16 s on one H200."]}